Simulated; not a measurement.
{"formula": "La2Au6Zn", "space_group": "P-3m1", "property": "optical response and colour of a metal", "method": {"name": "r²SCAN", "program": "dft", "known_error": "In our tests on 21 metals, its reflectance near 633 nm missed the measured one by 4 percentage points in the median, but by 19 to 28 in copper, TiN and AuAl₂, and in an earlier test by 38 in VN."}, "notes": ["The spectrum is that of independent particles, without local fields or spin–orbit coupling. The free electrons' damping isn't calculated, but taken as 0.1 eV. The transitions between bands are smeared by 0.1 eV, and their lifetimes, which would smooth peaks and dips, are left out.", "A reflectance is a flat surface's at normal incidence, and the colour is that of its mirror reflection in daylight. They and ε are means over polarisations. The film is free-standing and has that mean ε, and the sunlight is AM1.5G. The sphere is far smaller than the wavelength, and a value for a range is a mean over photon energy.", "r²SCAN puts the filled d bands of Au too high, so any transitions from them begin too low, in a true metal by some tenths of an eV. r²SCAN misplaces the f levels of La, so the transitions from or to them are unreliable.", "The lowest plasmon is taken as the first energy at which ε₁ rises through zero with an ε₂ under 2, or under 5 if that zero is sharp. The strongest peak of energy loss can lie far higher. Over 8 eV ε₁ often grazes zero, so the plasmon can be many eV wide, and another zero could have counted. Its energy hasn't been tested against measurement."], "structure": {"cell": {"a": 6.36, "c": 5.563}, "sites": [["La", "2d", "1/3", "2/3", 0.1766], ["Au", "6i", 0.1793, 0.8207, 0.6907], ["Zn", "1a", 0, 0, 0]], "relaxed_in": "r²SCAN", "starting_structure": "a calculated one from the Alexandria database"}, "values": {"unscreened_plasma_energy_of_free_electrons_eV": 4.76, "polarisation_of_plasmon_and_onset": "none, as they are those of the mean ε", "lowest_plasmon_eV": 11.24, "interband_onset_eV": null, "reflectance_percent": {"450 nm": 53, "550 nm": 63, "633 nm": 64, "650 nm": 64}, "permittivity_at_633_nm": {"ε1": -11, "ε2": 17}, "interband_ε2": {"0.5 eV": 70, "0.75 eV": 48, "1 eV": 35, "1.25 eV": 26, "1.5 eV": 23, "2 eV": 16, "3 eV": 5.6, "5 eV": 7.8}, "plasmonic_quality_−ε1/ε2_at_633_nm": 0.63, "colour_CIELAB": {"L*": 83, "a*": -2, "b*": 9, "C*": 9}, "sunlight_absorbed_by_an_opaque_piece_percent": 35, "daylight_through_a_10_nm_film_percent": 32, "width_of_hyperbolic_range_eV": 0.0, "absorption_of_a_small_sphere_in_water_um2_per_um3": {"400 to 700 nm": 28, "700 to 1350 nm": 5.1}, "mean_interband_ε2_from_800_to_2500_nm": 38}, "ground_state": {"method": "r²SCAN", "program": "dft", "energy_above_hull_meV_per_atom": 56, "magnetic_order": "none"}, "notes_on_the_results": {"notes": ["The free electrons' plasma energy is 4.76 eV (4.8 across c and 4.7 along c). The mean ε₁ first rises through zero at 3.18 eV, but with an ε₂ of 5.7 that is too damped to count as a plasmon. The lowest zero that is sharp, or has little loss, is the plasmon at 11.24 eV.", "Up to 8 eV, the mean ε₂ of the transitions between bands has a local peak of 9.2 at 4.4 eV. It is already over 1 at 0.3 eV, the lowest energy that is looked at, so no onset is given. A clear window, in which it stays under 1 just above the plasmon, is looked for only where the plasmon lies under 5 eV.", "At 633 nm, by axis, ε is −14 + 19i across c and −4.0 + 13i along c. Depending on the polarisation, it reflects 70% across c and 54% along c, a contrast of 16 points.", "Between 0.5 and 5 eV, a small sphere of it in water absorbs with its most prominent peak at 3.00 eV, where its cross-section for each volume is 54 μm² per μm³ and ε is −2.7 + 4.9i for the polarisation that absorbs most. The sphere's plasmon needs ε₁ near −3.5 and a small ε₂.", "From 2.97 eV to 3.24 eV, ε₁ is negative for one polarisation and positive for another, and that is the widest of several such stretches. But to count as hyperbolic it has to be larger in size than ε₂ in both, and no such range is 0.05 eV wide. Within that stretch it comes nearest at 3.17 eV, where ε is −0.54 + 5.1i across c and 0.74 + 6.7i along c."]}, "run_times": {"this_property": ["r²SCAN single point with independent-particle optics (9 atoms, 384 k-points, 157 bands, k·p interpolation between the k-points): 1.8 min on 4 vCPUs (Intel Xeon)."]}}